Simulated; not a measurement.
{"formula": "Ag2ZnSiSe4", "space_group": "I-4", "property": "point defect", "of": {"defect": "Ag vacancy", "site": ["Ag", "2c", 0, 0.5, 0.25]}, "method": {"name": "HSE06 supercell at one k-point, with the atoms held where r²SCAN left them after a search in PBEsol, and corrected for its size", "program": "VASP 6.6.1, with our DFT code for the band gap and the permittivities, and pydefect 0.10.1 for the correction", "known_error": "This sort of defect wasn't checked systematically, but donors' levels deeper than 0.1 eV were 0.3 eV from measured ones on average, and anion vacancies' 0.5 eV."}, "notes": ["A shallow level's depth isn't the hybrid's own, since the model takes its mass and permittivity from the study in r²SCAN.", "The remaining notes are on the crystal's structure and ground state.", "r²SCAN puts Cu's and Ag's filled d levels too high, so such a compound's gap is typically 0.6 to 1.1 eV too narrow, and can close."], "caution": "Some of these results are doubtful; see the notes after them.", "structure": {"cell": {"a": 5.981, "c": 10.79}, "sites": [["Ag", "2a", 0, 0, 0], ["Ag", "2c", 0, 0.5, 0.25], ["Zn", "2b", 0, 0, 0.5], ["Si", "2d", 0, 0.5, 0.75], ["Se", "8g", 0.2096, 0.2645, 0.6295]], "relaxed_in": "r²SCAN", "starting_structure": "a calculated one, made by putting other elements into a structure from the Materials Project or the Crystallography Open Database and relaxing it with the learned potential PET-OMat"}, "values": {"host_band_gap_eV": 1.97, "stable_charges": [0, -1], "transition_levels": [{"charges": "0/-1", "above_valence_band_eV": 0.09, "below_conduction_band_eV": 1.88, "kind": "shallow acceptor"}]}, "ground_state": {"method": "r²SCAN", "program": "our DFT code", "energy_above_hull_meV_per_atom": 6, "magnetic_order": "none"}, "notes_on_the_results": {"notes": ["Charges from +1 to −1 were calculated, in a supercell of 48 atoms whose images lie 10.9 Å apart. There, at one mean-value k-point, away from Γ, VASP relaxed seven defect structures with PBEsol, and then, with r²SCAN, the best at each charge that the defect held. A relaxation stops, often at its first step in the second functional, once it is predicted to gain under 4 meV more in the first or 8 meV in the second, and that gain is counted. One that runs out of steps may have up to 50 meV left. The size correction (after Kumagai and Oba) uses a static permittivity of 9.5 to 10.0 by axis. Of two sites it is on the one that is lowest at a charge of −1, by 0.10 eV in PBEsol. Its other charges were started only there, and on another site its levels may differ.", "VASP then ran HSE06 on two of the defect's structures and on the perfect cell, with the atoms held. Those are the states that were stable in r²SCAN or might become so, and the hybrid hasn't tested any other charge. The valence-band top is the perfect cell's highest level, moved by r²SCAN's step from its k-point to the true top, and the gap of 2.0 eV is HSE06's by our DFT code.", "As the Fermi level rises through the gap, the defect's charge goes from 0 to −1. (0/−1) is shallow: no deeper state of its hole was found, and a hydrogen-like model with a calculated band mass of 0.65 free-electron masses binds it by roughly 0.092 eV. No positive state was found to be stable in the gap.", "Counting from the valence-band top, the study from r²SCAN's energies, in the same gap, has (0/−1) shallow, about 0.092 eV from the valence-band top by a hydrogen-like model.", "At a charge of −1, its 4 nearest Se (at first 2.69 Å away) move about 0.15 Å inwards.", "In HSE06 some of the charge is in a band at a charge of 0, so that state is left out.", "These further numbers aren't settled. A state at a charge of 0 isn't counted, since some of the charge is in a band. If it is counted, then by HSE06's own states, at 0 and −1, (0/−1) lies 0.23 eV above the valence-band top. The energy of so spread a hole depends on the cell. At its one k-point, the perfect crystal's highest filled level lies 0.03 eV below the valence-band top, and the hole gains up to 0.11 eV by exchange with itself."]}, "run_times": {"this_property": ["Our DFT code, r²SCAN single point (8 atoms, 4×4×4 k-mesh): 10 s on 4 vCPUs (AMD EPYC).", "Our DFT code, HSE06 single point with band energies (8 atoms, 75 k-points, bands at 2 k-points): 57 s on 16 vCPUs (AMD EPYC).", "Our DFT code, r²SCAN single point with band energies (8 atoms, 5×5×5 k-mesh, bands at 4 k-points): 11 s on 4 vCPUs (AMD EPYC).", "Our DFT code, r²SCAN DFPT Γ-point phonons, permittivity and Born charges with their ground state (8 atoms, 128 k-points, further k-points of its own for the field's response): 70 s on 16 vCPUs (AMD EPYC).", "pydefect, finite-size charge corrections, 7 runs: 2 to 3 s each on 4 vCPUs (AMD EPYC), summing to 15 s.", "Its runs, timed or not, include those on the perfect crystal, and the semilocal search for the defect's structures."]}}